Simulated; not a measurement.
{"formula": "BaLa2Te3", "space_group": "P-3m1", "property": "electron–phonon coupling and superconductivity", "method": {"name": "Harmonic phonons and their coupling to the electrons by linear response in PBEsol, with spin–orbit coupling, and then the isotropic Eliashberg equations, with an assumed μ* of 0.13, the conventional value (arXiv:cond-mat/9604124), which we take at the phonons' root mean square energy", "program": "dft", "known_error": "In our tests on 11 heavy superconductors it gave 0.4 to 3.4 times the measured transition temperatures, and typically 0.8 times."}, "notes": ["The mesh of phonons stands for a supercell 11 Å wide. The electrons' smearing of 0.4 eV, with which the phonons were calculated, can hide a weak charge-density wave. For the sums over the Fermi surface, the phonons and their coupling were interpolated onto a much denser mesh.", "A transition temperature of zero means that none was found down to 0.1 K.", "It's in PBEsol since we don't run r²SCAN's linear response with spin–orbit coupling."], "caution": "Some of these results are doubtful; see the notes after them.", "values": {"electron_phonon_coupling_lambda": 0.28, "lambda_by_the_element_that_moves": {"Ba": 0.05, "La": 0.11, "Te": 0.12}, "three_lowest_branches_share_of_lambda_percent": 21, "most_strongly_coupled_share_of_the_zone_that_gives_half_of_lambda_percent": 44, "superconducting_temperature_K": 0.0, "superconducting_temperature_at_other_mu_star_K": {"0.10": 0, "0.16": 0}, "superconducting_temperature_anisotropic_K": 0.0, "sommerfeld_coefficient_with_phonon_enhancement_mJ_per_K2_per_mol_of_formula_units": 9.3, "states_of_both_spins_at_fermi_level_per_eV_per_atom": 0.51, "plasma_energy_eV": 3.0, "root_mean_square_fermi_speed_1e6_m_per_s": 0.48, "coupling_weighted_logarithmic_mean_phonon_energy_meV": 9.9, "coupling_weighted_root_mean_square_phonon_energy_meV": 11, "lambda_times_mean_square_phonon_energy_meV2": 36, "phonon_energy_below_which_half_of_lambda_lies_meV": 10, "highest_phonon_energy_meV": 19}, "structure": {"cell": {"a": 4.669, "c": 11.56}, "sites": [["Ba", "1a", 0, 0, 0], ["La", "2d", "1/3", "2/3", 0.3479], ["Te", "1b", 0, 0, 0.5], ["Te", "2d", "1/3", "2/3", 0.8153]], "relaxed_in": "r²SCAN+rVV10", "starting_structure": "a calculated one from the Open Quantum Materials Database"}, "ground_state": {"method": "r²SCAN+rVV10", "program": "dft", "energy_above_hull_meV_per_atom": 15, "magnetic_order": "none"}, "notes_on_the_results": {"notes": ["The values aren't for the structure given, but for the one to which it relaxes again in PBEsol without dispersion forces or spin–orbit coupling, where its volume is 3.4% smaller.", "With an eighth of the points on the mesh for the Fermi surface, λ comes out 2% lower. The full mesh's density of states is within 3% of the converged one. The phonons' own mesh wasn't refined. The phonons were calculated directly at none of the wavevectors that would double the primitive cell, so an instability there could be missed."]}, "run_times": {"this_property": ["PBEsol single point (6 atoms, 50 k-points): 5 s on 4 vCPUs (Intel Xeon).", "PBEsol relaxation (6 atoms, 243 k-points, 5 steps): 18 s on 4 vCPUs (Intel Xeon).", "PBEsol relaxation (6 atoms, 605 k-points, 5 steps): 14 s on 16 vCPUs (Intel Xeon).", "PBEsol+SOC DFPT electron–phonon coupling with its ground state, Boltzmann resistivity and Eliashberg equations (6 atoms, 243 k-points, 9-point q-mesh, 4,608-point fine k- and q-mesh): 38 min on 60 vCPUs (Intel Xeon).", "Together these used 38 vCPU-hours."]}}